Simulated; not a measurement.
{"formula": "RbIrPoO6", "space_group": "P312", "property": "magnetic ground state among collinear orders", "method": {"name": "r²SCAN", "program": "dft", "known_error": "On insulators without a U in our tests, it told rightly whether a magnet has a net moment or is an antiferromagnet in 124 of 135, missed measured ordered moments by 0.4 μB on average, and gave an order to 9 of 22 that really have none."}, "notes": ["The moments are spins alone, and a site's is that within a sphere whose radius is about 0.4 of its atom's shortest bond. That holds only a third to three quarters of a 4d or 5d ion's spin.", "The values with spin–orbit coupling rest on a further run, with no atom moved and the spins started along c. All the others leave it out.", "Nearly all the compounds of Po from which the hull is built are copies of like elements' compounds, so a missing competing phase is likelier than usual.", "The ground state's two gaps alone don't show whether spin–orbit coupling has inverted the bands.", "Without spin–orbit coupling, the gap in r²SCAN of a compound of Pb, Bi or Po can be far wider than the real one, as it is in PbTe and Bi₂Te₃.", "With spin–orbit coupling a gap in r²SCAN is usually too narrow, unless the bands are inverted, so it needn't be nearer the real one than the gap without.", "The magnetic orders were compared without spin–orbit coupling, which is strong on Ir, and can change which is lowest."], "caution": "Some of these results are doubtful; see the notes after them.", "structure": {"cell": {"a": 5.43, "c": 6.289}, "sites": [["Rb", "1a", 0, 0, 0], ["Ir", "1d", "1/3", "2/3", 0.5], ["Po", "1f", "2/3", "1/3", 0.5], ["O", "6l", 0.0286, 0.3889, 0.6745]], "relaxed_in": "r²SCAN", "starting_structure": "a guess, made by putting other elements into another crystal's structure, with its cell estimated from like compounds, by learned potentials and a fit to DFT's volumes"}, "values": {"magnetic_order": "antiferromagnetic", "kind_of_order_is_decided_in_this_method": false, "net_moment_μB_per_formula_unit": 0.0, "site_moments_μB": {"Ir": [0.86, -0.86], "O": [0.11, -0.11]}, "with_spin_orbit": {"sizes_of_spin_moments_μB": {"Ir": 0.8}}, "without_it_on_the_same_k_points": {"sizes_of_spin_moments_μB": {"Ir": 0.86}}, "list_of_orders": [{"order": "the ground state's order (spins opposed in none of the Ir–Ir pairs at 5.43 Å and all at 6.29 Å)", "energy_meV_per_magnetic_atom": -0.6}, {"order": "spins opposed in none of the Ir–Ir pairs at 5.43 Å and half at 6.29 Å", "energy_meV_per_magnetic_atom": -0.3}, {"order": "parallel spins", "energy_meV_per_magnetic_atom": 0}, {"order": "spins opposed in 1/3 of the Ir–Ir pairs at 5.43 Å and all at 6.29 Å", "energy_meV_per_magnetic_atom": 67}]}, "ground_state": {"method": "r²SCAN", "program": "dft", "energy_above_hull_meV_per_atom": 36}, "notes_on_the_results": {"notes": ["By their coarse meshes of k-points, the list's energies can be several meV off.", "The magnetic order is undecided, since the lowest states are too close to rank with confidence. One of them has a net moment of 2.0 μB per formula unit, and the values are for another. Spins are parallel out to 5.43 Å, and opposed in all of the Ir–Ir pairs at 6.29 Å and in all at 8.31 Å. The spins form alternating (001) layers, 6.3 Å apart.", "This is the lowest state found from seven collinear starts. The list's distances and energies, per Ir, are from rougher runs with fewer k-points, on the structure relaxed from parallel spins. With the full k-points, and relaxed only where that promised a gain, this state lies 0.6 meV per Ir below parallel spins. Relaxing this order promised next to no gain, so its structure is the one to which the parallel start relaxed. The list leaves out further states, from +152 up.", "By the formula's charges, its Ir has four 5d electrons, and in an octahedron spin–orbit coupling usually leaves such an ion with no moment (J = 0). So the real crystal may well have no moments on Ir, and no order of them. In our tests K₂OsBr₆ and Ba₂YIrO₆ kept their moments even with the coupling, though both are really non-magnetic (Warzanowski et al., doi:10.1103/PhysRevB.108.125120, 2023; and Hammerath et al., arXiv:1707.06027, 2017)."]}}